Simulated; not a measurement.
{"formula": "Zr2AsN", "space_group": "P6_3/mmc", "property": "orbital make-up of the electronic states", "method": {"name": "r²SCAN, with Löwdin's projections of the states", "program": "our DFT code", "known_error": "In our tests on 61 crystals, our DFT code and VASP agreed within 0.05 eV on a centre and 1 point on a share nine times in ten, but another choice of orbitals often changes a share by 10 to 60% of itself, and typically moves a centre by 0.1 eV, or by 0.3 for an early metal's d and 0.7 for a metal's p."}, "notes": ["Our DFT code projects the states on free atoms' orbitals, made orthogonal by Löwdin's method, and our own script averages over energy, so counts and shares are approximate.", "A shell's centre is the mean energy of the middle 80% of its filled states, over all its element's atoms, and its marks are the means around their 10% and 90% points. Its count includes its share of the bonds, so a formally empty shell has one too.", "What a shell has below the lowest energy that is counted, as in the 2s bands of N, O and F, is left out, so its count can be short.", "Energies are from the Fermi level, and states are counted down to −12 eV, or −17 for As 4s. A shell may have gaps between its marks, so its centre is a mean and needn't be a level. Weight in a distant band can pull a mark far out, and the centre too.", "Densities of states are of both spins, and are converged to about 5%, except beside narrow peaks and in dips. Those at the Fermi level are averaged over about 0.1 eV, so beside a steep edge they take in its tail.", "The rest of the states lies in shells that aren't named, such as most elements' outer s, or in no orbital, as between the atoms. Most metals' empty p shells aren't projected on, so their neighbours' counts and shares take in part of that weight."], "values": {"filled_shells": {"Zr 4d": {"electrons_per_atom": 2.8, "centre_eV": -3.2, "lower_mark_eV": -6.6, "upper_mark_eV": -0.7}, "As 4s": {"electrons_per_atom": 1.5, "centre_eV": -11.39, "lower_mark_eV": -12.2, "upper_mark_eV": -9.5}, "As 4p": {"electrons_per_atom": 3.8, "centre_eV": -3.3, "lower_mark_eV": -5.4, "upper_mark_eV": -1.2}, "N 2p": {"electrons_per_atom": 4.1, "centre_eV": -5.11, "lower_mark_eV": -6.1, "upper_mark_eV": -3.7}}, "states_at_the_fermi_level_per_eV_per_atom": 0.17, "mean_states_per_eV_per_atom_in_ranges_from_the_fermi_level": {"−1.5 to 0 eV": 0.41, "−0.3 to 0 eV": 0.18, "0 to 0.3 eV": 0.19, "0 to 1.5 eV": 0.38}, "shares_at_the_fermi_level_percent": {"Zr 4d": 86, "As 4p": 6, "N 2p": 4, "As 4s": 1, "the rest": 3}, "states_at_the_fermi_level_per_eV_per_atom_of_its_element": {"Zr 4d": 0.29, "As 4s": 0.004, "As 4p": 0.04, "N 2p": 0.028}}, "structure": {"cell": {"a": 3.454, "c": 12.274}, "sites": [["Zr", "4f", "1/3", "2/3", 0.5976], ["As", "2c", "1/3", "2/3", 0.25], ["N", "2a", 0, 0, 0]], "relaxed_in": "r²SCAN", "starting_structure": "a calculated one from the Open Quantum Materials Database"}, "ground_state": {"method": "r²SCAN", "program": "our DFT code", "energy_above_hull_meV_per_atom": 106, "magnetic_order": "none"}, "notes_on_the_results": {"notes": ["Within 1.5 eV of the Fermi level the density of states, per eV and atom and averaged over about 0.1 eV, is highest (0.68) at −0.85 eV. It stays above half of that from −1.53 to −0.53 eV, which reaches beyond those 1.5 eV. Within 1.5 eV of the Fermi level it is lowest (0.15) at +0.05 eV."]}, "run_times": {"this_property": ["Our DFT code, r²SCAN single point with density of states (8 atoms, 432 k-points, 2,904-point k-mesh for the density of states): 57 s on 4 vCPUs (Intel Xeon)."]}}